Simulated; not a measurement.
{"formula": "Mg3AgGa2", "space_group": "P4/mmm", "property": "relaxed structure and formation energy", "method": {"name": "r²SCAN", "program": "dft", "known_error": "On alloys and other crystals with few anions or none in our tests, it missed measured formation enthalpies by 0.05 eV per atom and volumes by 1.5% on average. Its competing phases and elements may have used any of our builds. Put on one zero, their energies agreed within 0.13 meV per atom in nine of ten, but about one magnetic run in fifty ended in another state."}, "notes": ["A learned potential took the relaxation's first steps, and DFT finished it. No distortion of lower symmetry was looked for, except any that an order of spins or orbitals brings, so the crystal may be unstable against one.", "The hull is built from a list of measured and predicted phases of these elements, in the same method. Most of those were relaxed by a learned potential and then loosely by DFT, which in a few left the potential's cell as it was.", "In our tests the cohesive energies of 22 transition metals missed by 0.4 eV per atom on average, and a compound carries its elements' errors in proportion.", "The states at the Fermi level are averaged over about 0.1 eV.", "A label such as Mg1 counts that element's sites, in the structure's order.", "The formation energy is relative to hcp Mg, fcc Ag and α-Ga.", "Our list of phases has no other structure of this formula, so none was compared."], "structure": {"cell": {"a": 3.339, "c": 9.928}, "sites": [["Mg", "1a", 0, 0, 0], ["Mg", "2g", 0, 0, 0.337], ["Ag", "1d", 0.5, 0.5, 0.5], ["Ga", "2h", 0.5, 0.5, 0.1697]], "relaxed_in": "r²SCAN", "before_relaxation": {"source": "a calculated one from the Alexandria database", "space_group": "P4/mmm", "cell": {"a": 3.465, "c": 9.517}, "sites": [["Mg", "1a", 0, 0, 0], ["Mg", "2g", 0, 0, 0.3362], ["Ag", "1d", 0.5, 0.5, 0.5], ["Ga", "2h", 0.5, 0.5, 0.1693]]}}, "values": {"formation_energy_eV_per_atom": -0.144, "energy_above_hull_meV_per_atom": 42, "cohesive_energy_eV_per_atom": 2.42, "band_gap_eV": 0.0, "states_at_fermi_level_per_eV_per_atom": 0.29, "unenhanced_sommerfeld_coefficient_mJ_per_K2_per_mol_of_atoms": 0.69, "density_g_per_cm3": 4.8, "volume_Å3_per_atom": 18.45, "magnetic_order": "none", "dimensions_of_bonding": 3, "is_polar": false, "nearest_neighbours_Å": {"Mg–Ag": 2.86, "Mg–Ga": 2.89}, "neighbours": {"Mg1": "8 Ga at 2.90 Å and 6 Mg (4 at 3.34 and 2 at 3.35 Å)", "Mg2": "4 Ag at 2.86 Å, 4 Ga at 2.89 Å and 6 Mg (1 at 3.24, 4 at 3.34 and 1 at 3.35 Å)", "Ag": "8 Mg at 2.86 Å, 2 Ga at 3.28 Å and 4 Ag at 3.34 Å", "Ga": "8 Mg (4 at 2.89 and 4 at 2.90 Å), 1 Ag at 3.28 Å and 5 Ga (4 at 3.34 and 1 at 3.37 Å)"}, "lowest_mixture_of_other_formulas": [{"formula": "MgGa", "space_group": "Cmcm", "share_of_atoms": 0.667, "formation_energy_eV_per_atom": -0.173, "structure_is_by_analogy": true}, {"formula": "MgAg", "space_group": "Pm-3m", "share_of_atoms": 0.333, "formation_energy_eV_per_atom": -0.211, "structure_is_from": "the Materials Project"}], "energy_above_that_mixture_meV_per_atom": 42}, "notes_on_the_results": {"notes": ["No moments survive from a start with parallel spins."]}, "run_times": {"relaxation_and_ground_state": ["The learned potential PET-MAD, first guess at the structure, which DFT may not use (6 atoms): 15 s on 4 vCPUs (AMD EPYC).", "r²SCAN single point, 4 runs (6 atoms): from 4 s (288 k-points, light settings) to 8 s (864 k-points) on 4 vCPUs (AMD EPYC), summing to 27 s.", "r²SCAN relaxation (6 atoms, 384 k-points, 5 steps): 13 s on 4 vCPUs (AMD EPYC).", "r²SCAN relaxation (6 atoms, 864 k-points, 6 steps): 13 s on 16 vCPUs (AMD EPYC).", "r²SCAN single point with band energies (6 atoms, 392 k-points, bands at 205 k-points): 15 s on 4 vCPUs (AMD EPYC).", "Together these used 8.1 vCPU-minutes."]}}